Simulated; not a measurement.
{"formula": "TiIr2Zn", "space_group": "Fm-3m", "property": "Bader charges", "method": {"name": "r²SCAN, with Bader's analysis of the density", "program": "our DFT code", "known_error": "In our tests on over 100 crystals, our DFT code's and VASP's mean charges of an element differed by 0.01 e in the median, and by about 0.3 e at most, in perchlorates, where our DFT code's match a calculation with all the electrons."}, "notes": ["A Bader charge is not an oxidation state: in a salt it's usually smaller, and in an alloy it also counts how the atoms share the space.", "Our own script averages the atoms' charges, and gives any maximum of the density on a bond between two like atoms of a non-metal or metalloid to those atoms.", "Electrons between the atoms, as in an electride, count as an atom's unless the density has a maximum there.", "The values leave out spin–orbit coupling."], "structure": {"cell": {"a": 6.081}, "sites": [["Ti", "4a", 0, 0, 0], ["Ir", "8c", 0.25, 0.25, 0.25], ["Zn", "4b", 0.5, 0.5, 0.5]], "relaxed_in": "r²SCAN", "starting_structure": "a calculated one from the Open Quantum Materials Database"}, "values": {"mean_charges_e": {"Ti": 1.62, "Ir": -1.07, "Zn": 0.52}, "mean_basin_volumes_Å3": {"Ti": 8.4, "Ir": 19.0, "Zn": 9.9}}, "ground_state": {"method": "r²SCAN", "program": "our DFT code", "energy_above_hull_meV_per_atom": 0, "magnetic_order": "none"}, "run_times": {"this_property": ["Our DFT code, r²SCAN single point with Bader charges (4 atoms, 16×16×16 k-mesh): 12 s on 4 vCPUs (AMD EPYC)."]}}